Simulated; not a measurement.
{"material": "amorphous SiO₂/largely crystalline HfO₂ with an oxide layer of 75% Ba and 25% Lu", "family": "dipole layers between amorphous silica and largely crystalline hafnia", "design": {"dopant": "Ba", "codopant": "Lu", "share": 25}, "added_cations_1e14_per_cm2": {"Ba": 5.44, "Lu": 1.81}, "method": "Learned potentials made this structure. NEP89 quenched the two films, and PET-MAD relaxed them, and then, with every mass set to 25 u, melted the middle of the stack at 5000 K, held it at 3200 K for 4.5 ps, cooled it to 1400 K in 9 ps and then to 100 K, and relaxed it. r²SCAN at 500 eV (PAW, Γ point, dipole correction) then relaxed it for up to 12 steps, towards 0.12 eV/Å. Atoms tagged 0 stayed where the potentials put them, and those tagged 2 moved as one body. The undoped stacks' and crystalline oxides' values were calculated beforehand in the DFT code, with the same PAW files. A threshold shift is the vacuum step of a blank, which is the same stack with a layer of HfO₂, less this stack's.", "check_against_measurements": "This method missed its check: for six elements, differences between mean shifts were 0.32 V off, where 0.25 was allowed and predicting no change gives 0.44. That supports a large change's direction, and not its size. The other quantities are unchecked. No measured shift was compared for Ba. No measured shift was compared for Lu.", "limits": "There is no silicon channel, gate metal or fixed charge, and the layer was put at the interface by hand. The potentials have no explicit long-range electrostatics. PET-MAD's energies favour large dipoles more than r²SCAN's do, so it probably exaggerates differences between layers. The slab's free faces can set its gap. The melt's height is fixed by an assumed volume for each oxide, which the added thickness mostly repeats.", "note": "This is one small glass. Its step scatters from glass to glass by 0.6 to 1.2 V, depending on the layer, so only the mean of many is a prediction. A state's shares are as the DFT code divides it among the atoms, and another division would give other shares.", "zero_of_the_shifts": "The blank only adds HfO₂ to HfO₂, which should shift nothing, yet its vacuum step lies 0.26 ± 0.05 V from that of the stack with no layer, for an unknown cause. So the zero of these shifts is unsure by about that much, and those from the blank were mostly more negative than the measured ones.", "threshold_shift_of_all_cells_V": {"mean": -1.091, "standard_error": 0.083, "cells": 128, "mean_from_the_stack_with_no_layer": -0.827}, "r2SCAN": {"vacuum_step_hafnia_less_silica_eV": 0.379, "slab_gap_eV": 3.601, "highest_filled_state_shares": {"O": 0.94, "Si": 0.0, "Hf": 0.03, "Ba": 0.02, "Lu": 0.01}, "lowest_empty_state_shares": {"O": 0.65, "Si": 0.28, "Hf": 0.01, "Ba": 0.06, "Lu": 0.0}, "threshold_shift_V": -1.263, "largest_force_left_eV_per_angstrom": 0.186, "dopants": {"Ba": {"effective_coordination_number": 5.93, "oxygen_bond_angstrom": 2.705, "share_of_its_oxygens_on_Si": 0.39, "share_of_its_oxygens_on_Hf": 0.76}, "Lu": {"effective_coordination_number": 5.81, "oxygen_bond_angstrom": 2.246, "share_of_its_oxygens_on_Si": 0.0, "share_of_its_oxygens_on_Hf": 1.0}}, "Si_O_Si_bridges": 44, "oxygens_on_one_Si": 8, "O_O_bonds": 0}, "structure_from_the_learned_potentials": {"cell_angstrom": [10.5, 10.5, 29.0], "elements": "O Si O O O O Si O O O Si O O Si O O Si Si Si O O Si O O O Si Si O Si O O O Si O O Si Si O O Si O Si O Si O O O O Si Si O O Si O O Si O O Si O O O O O O O Si O O O Si O O O Hf O O O O O Hf O O Hf O O Hf O O O Hf O O O Hf O O O Hf O Hf O O O O O O O O O O O Hf O O Hf Hf Hf O O Hf O O Hf Hf Hf Hf Hf Hf Hf O O O Hf Hf Hf O O O O O O Hf O O Ba O Lu Ba O O O Ba Ba O Lu Ba O O O Ba", "tags": "01001000101100110111010010110011010010011000100000010010000101110110111111221222111211221221211221211122211212222211212222212122211111112111121211111111111111111", "positions_angstrom": [[7.891, 5.193, 6.301], [9.314, 1.628, 10.361], [6.822, 0.282, 8.03], [1.609, 0.13, 7.981], [1.808, 2.037, 10.166], [0.536, 1.276, 5.86], [8.693, 3.921, 6.965], [8.406, 7.182, 8.002], [2.782, 9.704, 11.169], [0.491, 7.145, 7.894], [9.01, 4.548, 10.096], [7.8, 1.886, 9.835], [2.058, 3.404, 5.351], [9.74, 7.282, 8.941], [9.872, 5.983, 10.008], [7.183, 9.107, 9.933], [4.563, 2.6, 8.239], [2.42, 8.133, 11.372], [3.254, 4.244, 13.292], [7.8, 4.71, 11.056], [5.439, 8.671, 7.734], [8.522, 9.226, 10.845], [3.94, 5.146, 5.212], [1.858, 6.798, 5.621], [2.335, 4.775, 9.466], [4.308, 0.776, 5.911], [4.803, 6.36, 11.637], [1.185, 7.977, 12.355], [6.03, 9.64, 8.884], [7.02, 7.79, 5.828], [4.985, 9.928, 12.744], [3.99, 1.461, 11.945], [7.302, 1.797, 8.297], [9.695, 8.579, 9.906], [4.41, 7.724, 5.466], [0.564, 7.515, 6.298], [7.316, 7.28, 13.028], [9.622, 7.086, 5.67], [4.414, 2.258, 5.162], [2.659, 3.422, 10.345], [9.033, 0.276, 11.288], [1.221, 1.483, 8.783], [6.127, 2.892, 8.337], [3.434, 6.524, 5.948], [3.902, 3.036, 14.114], [3.928, 3.719, 7.285], [5.436, 10.142, 5.553], [4.317, 1.161, 7.502], [8.194, 6.815, 6.422], [3.628, 3.622, 5.696], [8.135, 2.38, 7.013], [4.563, 5.053, 12.617], [0.884, 2.815, 6.28], [3.536, 6.479, 7.558], [10.156, 1.174, 9.081], [1.424, 10.497, 6.359], [8.848, 4.271, 8.526], [2.868, 0.084, 5.623], [5.616, 8.594, 6.117], [9.803, 3.15, 10.785], [0.703, 9.109, 6.04], [6.332, 6.774, 11.84], [2.45, 3.849, 11.891], [4.967, 10.299, 9.932], [10.112, 3.799, 6.192], [4.11, 2.915, 9.766], [3.173, 6.17, 9.151], [1.507, 2.741, 7.796], [4.553, 6.001, 10.053], [8.301, 8.436, 12.259], [4.219, 10.445, 11.406], [2.35, 7.377, 9.894], [4.21, 3.514, 18.593], [6.035, 9.444, 16.152], [10.191, 0.73, 22.308], [8.444, 10.114, 22.022], [9.825, 5.995, 20.211], [6.692, 9.792, 23.833], [8.442, 7.391, 21.83], [8.439, 2.141, 21.822], [8.342, 4.86, 19.38], [3.314, 0.26, 15.49], [9.638, 3.375, 18.986], [4.94, 8.645, 23.411], [5.466, 7.616, 17.857], [1.152, 3.847, 16.601], [1.44, 8.646, 23.414], [1.44, 4.868, 22.024], [6.665, 8.605, 19.951], [4.94, 10.115, 22.019], [8.44, 3.392, 23.408], [6.202, 1.65, 14.4], [8.441, 4.866, 22.022], [6.822, 6.067, 20.174], [8.493, 7.731, 19.683], [3.192, 2.099, 23.778], [3.195, 7.351, 23.786], [3.335, 7.079, 15.779], [6.691, 5.98, 22.313], [5.054, 0.901, 18.03], [10.253, 10.144, 18.495], [3.466, 8.757, 19.398], [4.938, 4.867, 22.023], [6.687, 7.352, 23.781], [6.69, 2.1, 23.776], [3.239, 6.257, 20.203], [8.691, 3.865, 16.169], [4.937, 7.392, 21.826], [8.568, 9.037, 18.089], [4.938, 2.141, 21.822], [10.187, 2.098, 23.781], [1.44, 10.116, 22.021], [3.19, 0.73, 22.307], [1.437, 7.394, 21.832], [10.011, 0.717, 20.18], [8.402, 1.857, 19.656], [8.442, 8.644, 23.413], [10.212, 2.389, 16.744], [3.189, 9.792, 23.834], [1.437, 2.143, 21.824], [4.939, 3.392, 23.408], [10.192, 9.791, 23.837], [10.188, 7.349, 23.79], [1.733, 7.654, 19.483], [10.19, 5.982, 22.316], [1.703, 5.728, 16.171], [1.439, 3.394, 23.41], [6.692, 0.729, 22.306], [3.189, 5.982, 22.315], [4.413, 0.994, 14.024], [10.153, 0.99, 15.409], [8.443, 6.252, 17.964], [6.72, 0.83, 20.138], [4.977, 7.368, 19.733], [5.31, 7.574, 15.866], [5.006, 2.118, 19.649], [6.69, 4.54, 23.836], [6.458, 7.986, 14.155], [8.699, 1.102, 17.811], [6.968, 3.329, 19.307], [2.23, 5.107, 14.151], [10.19, 4.539, 23.838], [8.492, 5.767, 15.927], [3.188, 4.54, 23.838], [1.028, 1.252, 17.909], [5.697, 3.378, 16.473], [8.296, 6.214, 13.776], [2.99, 0.152, 18.107], [6.219, 3.051, 11.9], [3.284, 1.11, 20.068], [1.392, 9.117, 17.854], [10.369, 8.568, 19.863], [7.872, 10.316, 14.647], [1.778, 3.706, 19.434], [10.475, 6.447, 15.511], [6.508, 9.8, 18.158], [1.457, 9.249, 14.956], [6.475, 5.885, 15.929], [3.734, 7.456, 12.093], [1.569, 6.275, 18.092], [0.119, 5.763, 12.722]]}, "structure_after_r2SCAN": {"cell_angstrom": [10.5, 10.5, 29.0], "elements": "O Si O O O O Si O O O Si O O Si O O Si Si Si O O Si O O O Si Si O Si O O O Si O O Si Si O O Si O Si O Si O O O O Si Si O O Si O O Si O O Si O O O O O O O Si O O O Si O O O Hf O O O O O Hf O O Hf O O Hf O O O Hf O O O Hf O O O Hf O Hf O O O O O O O O O O O Hf O O Hf Hf Hf O O Hf O O Hf Hf Hf Hf Hf Hf Hf O O O Hf Hf Hf O O O O O O Hf O O Ba O Lu Ba O O O Ba Ba O Lu Ba O O O Ba", "tags": "01001000101100110111010010110011010010011000100000010010000101110110111111221222111211221221211221211122211212222211212222212122211111112111121211111111111111111", "positions_angstrom": [[7.891, 5.193, 6.301], [9.323, 1.744, 10.346], [6.822, 0.282, 8.03], [1.609, 0.13, 7.981], [1.77, 2.059, 10.18], [0.536, 1.276, 5.86], [8.693, 3.921, 6.965], [8.406, 7.182, 8.002], [2.747, 9.674, 11.24], [0.491, 7.145, 7.894], [8.867, 4.65, 10.075], [7.799, 1.886, 9.822], [2.058, 3.404, 5.351], [9.74, 7.282, 8.941], [9.805, 6.036, 10.032], [7.284, 9.184, 9.855], [4.563, 2.6, 8.239], [2.368, 8.084, 11.297], [3.436, 4.273, 13.242], [7.54, 4.861, 10.827], [5.439, 8.671, 7.734], [8.66, 9.337, 10.691], [3.94, 5.146, 5.212], [1.858, 6.798, 5.621], [2.39, 4.789, 9.494], [4.308, 0.776, 5.911], [4.863, 6.42, 11.576], [1.07, 7.881, 12.166], [6.03, 9.64, 8.884], [7.02, 7.79, 5.828], [4.858, 9.661, 12.902], [4.211, 1.309, 12.016], [7.302, 1.797, 8.297], [9.8, 8.691, 9.726], [4.41, 7.724, 5.466], [0.564, 7.515, 6.298], [7.515, 7.464, 12.839], [9.622, 7.086, 5.67], [4.414, 2.258, 5.162], [2.682, 3.414, 10.346], [9.161, 0.361, 11.236], [1.221, 1.483, 8.783], [6.127, 2.892, 8.337], [3.434, 6.524, 5.948], [4.097, 3.076, 14.042], [3.928, 3.719, 7.285], [5.436, 10.142, 5.553], [4.317, 1.161, 7.502], [8.194, 6.815, 6.422], [3.628, 3.622, 5.696], [8.135, 2.38, 7.013], [4.726, 5.078, 12.506], [0.884, 2.815, 6.28], [3.536, 6.479, 7.558], [10.134, 1.307, 9.033], [1.424, 10.497, 6.359], [8.848, 4.271, 8.526], [2.868, 0.084, 5.623], [5.616, 8.594, 6.117], [9.676, 3.28, 10.828], [0.703, 9.109, 6.04], [6.264, 7.13, 11.862], [2.575, 3.797, 11.895], [4.967, 10.116, 10.013], [10.112, 3.799, 6.192], [4.094, 2.844, 9.758], [3.222, 6.185, 9.144], [1.507, 2.741, 7.796], [4.633, 6.064, 9.986], [8.516, 8.514, 12.054], [4.241, 10.284, 11.521], [2.384, 7.421, 9.784], [4.183, 4.107, 18.054], [5.744, 10.084, 15.451], [10.164, 1.318, 21.716], [8.416, 10.702, 21.429], [9.834, 6.57, 19.644], [6.664, 10.38, 23.241], [8.415, 7.978, 21.237], [8.412, 2.729, 21.23], [8.328, 5.407, 18.924], [3.132, 0.576, 15.304], [9.584, 3.922, 18.435], [4.913, 9.232, 22.818], [5.488, 8.259, 17.252], [1.09, 4.382, 16.199], [1.413, 9.234, 22.822], [1.413, 5.456, 21.432], [6.623, 9.193, 19.342], [4.913, 10.703, 21.426], [8.413, 3.98, 22.816], [6.47, 1.835, 14.05], [8.414, 5.453, 21.43], [6.771, 6.657, 19.592], [8.432, 8.288, 19.085], [3.165, 2.687, 23.185], [3.168, 7.938, 23.194], [3.31, 7.581, 15.298], [6.664, 6.567, 21.72], [5.022, 1.499, 17.413], [10.196, 10.678, 17.941], [3.442, 9.308, 18.808], [4.911, 5.455, 21.43], [6.66, 7.939, 23.189], [6.663, 2.688, 23.183], [3.232, 6.839, 19.627], [8.653, 4.394, 15.706], [4.91, 7.98, 21.234], [8.514, 9.579, 17.419], [4.911, 2.729, 21.23], [10.16, 2.686, 23.188], [1.413, 10.704, 21.429], [3.163, 1.318, 21.714], [1.41, 7.982, 21.239], [9.95, 1.274, 19.599], [8.349, 2.404, 19.074], [8.415, 9.232, 22.82], [10.179, 2.956, 16.245], [3.162, 10.38, 23.242], [1.41, 2.731, 21.232], [4.912, 3.98, 22.815], [10.165, 10.378, 23.245], [10.161, 7.936, 23.198], [1.686, 8.222, 18.965], [10.163, 6.57, 21.723], [1.706, 6.224, 15.777], [1.412, 3.982, 22.818], [6.665, 1.316, 21.714], [3.162, 6.57, 21.722], [4.703, 0.894, 14.137], [10.231, 1.704, 14.78], [8.398, 6.794, 17.479], [6.672, 1.37, 19.525], [4.941, 7.934, 19.157], [5.278, 8.031, 15.332], [4.961, 2.687, 19.077], [6.663, 5.128, 23.243], [7.121, 8.27, 14.174], [8.634, 1.634, 17.21], [6.931, 3.894, 18.804], [2.466, 5.26, 14.016], [10.163, 5.127, 23.246], [8.402, 6.276, 15.478], [3.161, 5.128, 23.245], [0.96, 1.768, 17.383], [5.816, 3.82, 16.018], [8.348, 6.185, 13.346], [2.914, 0.677, 17.521], [6.222, 3.018, 11.827], [3.253, 1.697, 19.498], [1.322, 9.621, 17.315], [10.286, 9.134, 19.298], [8.219, 10.692, 14.434], [1.741, 4.212, 18.926], [10.482, 6.896, 15.063], [6.442, 10.382, 17.57], [1.427, 9.555, 14.446], [6.347, 6.276, 15.498], [3.642, 7.356, 12.021], [1.527, 6.799, 17.642], [0.236, 5.555, 12.648]]}, "run_times": ["melt and quench of 2 cells with the learned potential PET-MAD, 64 runs (161 atoms): 1,954 to 5,116 s each on 4 vCPUs (AMD EPYC, Intel Xeon).", "r²SCAN relaxation, 128 runs (161 atoms): 110 to 1,022 s each on 16 vCPUs (AMD EPYC, Intel Xeon).", "HSE06 single point, 4 runs (161 atoms): 421 to 685 s each on 16 vCPUs (AMD EPYC, Intel Xeon)."]}